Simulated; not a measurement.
{"formula": "AgGaGeSe4", "space_group": "I-4", "property": "surface energy and band edges", "of": {"face": "(1 1 0)", "terminations": ["Se, with Ge at 0.13 Å beneath it as cut", "AgGaSe2, with Se at 1.95 Å beneath it as cut"]}, "method": {"name": "r²SCAN+rVV10 on a slab, with HSE06 for the band edges that are marked so", "program": "dft", "known_error": "In our tests on ten faces, ionisation energies were on average 0.4 eV off in HSE06 and 0.8 in r²SCAN, and up to 1.1 and 1.7 too low (MgO), and seven faces' affinities 0.3 and 0.4 eV off on average, and up to 0.9 and 1.2; the surface energy is untested."}, "notes": ["The band edges are the crystal's own, and leave out the face's states in the gap, which either side may hold.", "The cut breaks 2.3 Ag–Se (2.63 Å), 2.3 Ga–Se (2.41 Å) and 2.3 Ge–Se (2.38 Å) bonds per nm², for the two new faces together.", "The slab's two sides differ, so its energy and stress are their means, and any pair of numbers is in the order of the terminations.", "The slab is bare and stoichiometric. A learned potential (PET-OMat) chose its cut and starting positions, from which r²SCAN+rVV10 relaxed it, with its middle held. A reconstruction may have been missed.", "The remaining notes are on the crystal's structure and ground state.", "r²SCAN+rVV10 puts Cu's and Ag's filled d levels too high, so such a compound's gap is typically 0.6 to 1.1 eV too narrow, and can close."], "caution": "The crystal's structure or ground state is in some doubt; see the notes after the results.", "structure": {"cell": {"a": 5.887, "c": 10.25}, "sites": [["Ag", "2a", 0, 0, 0], ["Ga", "2b", 0, 0, 0.5], ["Ge", "2c", 0, 0.5, 0.25], ["Se", "8g", 0.2343, 0.2349, 0.3615]], "relaxed_in": "r²SCAN+rVV10", "starting_structure": "a calculated one from the Alexandria database", "slab": {"atoms": 42, "thickness_A": 25.0, "surface_cell": {"a": 6.6, "b": 6.6, "gamma": 101.8}}}, "values": {"mean_surface_energy_J_per_m2": 0.54, "ionisation_energy_eV": [6.06, 6.49], "electron_affinity_eV": [4.41, 4.85], "ionisation_energy_hse06_eV": [6.43, 6.92], "electron_affinity_hse06_eV": [4.14, 4.63], "filled_surface_states_above_valence_top_eV": 0.11, "mean_tensile_surface_stress_averaged_over_directions_N_per_m": 0.5, "outer_atoms_move_out_from_slab_middle_A": [{"Se": 0.3}, {"Se": {"least": -0.13, "greatest": 0.83}, "Ag": -0.49, "Ga": -0.38}]}, "ground_state": {"method": "r²SCAN+rVV10", "program": "dft", "energy_above_hull_meV_per_atom": 8, "magnetic_order": "none"}, "notes_on_the_results": {"notes": ["Another cut of this face gives 0.64 J/m², as the mean of its two sides.", "The remaining notes are on the crystal's structure and ground state.", "The crystal lies 8 meV per atom above another structure of this formula, one from our own calculations in space group I-4 too but with its atoms arranged differently."]}, "run_times": {"this_property": ["The learned potential PET-OMat, first guess at the structure, which DFT may not use (7 atoms): 8 s on 4 vCPUs (AMD EPYC).", "The learned potential PET-OMat, screening and relaxations of candidate slabs, 4 runs (at most 128 atoms): from 49 s (1 face) to 4.3 min (13 faces) on 16 vCPUs, summing to 7.6 min.", "r²SCAN+rVV10 relaxation in a fixed cell, 10 runs (cell with vacuum): from 19 s (21 atoms, 9 k-points, 6 steps) to 4.6 min (84 atoms, 8 k-points, 8 steps) on 16 vCPUs, summing to 12 min.", "r²SCAN+rVV10 single point, 32 runs: from 11 s (14 atoms, 48 k-points) to 8.0 min (84 atoms, 45 k-points, cell with vacuum) on 16 vCPUs (AMD EPYC), summing to 37 min.", "r²SCAN+rVV10 single point, 7 runs: from 12 s (7 atoms, 96 k-points) to 35 s (28 atoms, 6 k-points, cell with vacuum) on 4 vCPUs (AMD EPYC), summing to 2.2 min.", "r²SCAN+rVV10 single point with band energies, 5 runs (cell with vacuum): from 47 s (28 atoms, 16 k-points, bands at 38 k-points) to 4.3 min (84 atoms, 15 k-points, bands at 17 k-points) on 16 vCPUs (AMD EPYC), summing to 9.8 min.", "r²SCAN+rVV10 single point with band energies (7 atoms, 4×4×4 k-mesh, bands at 1 k-point): 7 s on 4 vCPUs (AMD EPYC).", "HSE06 single point with band energies (7 atoms, 4×4×4 k-mesh, bands at 2 k-points): 32 s on 16 vCPUs (AMD EPYC).", "HSE06 single point, 5 runs (cell with vacuum): from 42 s (28 atoms, 4 k-points) to 11 min (56 atoms, 6 k-points) on 16 vCPUs (AMD EPYC), summing to 18 min.", "Together these used 23 vCPU-hours.", "These runs were for 7 cuts of its faces together."]}}